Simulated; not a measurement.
{"formula": "C8H8CuF6N4Sb", "space_group": "P-1", "property": "magnetic ground state among collinear orders", "method": {"name": "r²SCAN+rVV10", "program": "dft", "known_error": "On insulators without a U in our tests, it told rightly whether a magnet has a net moment or is an antiferromagnet in 124 of 135, missed measured ordered moments by 0.4 μB on average, and gave an order to 9 of 22 that really have none. Its competing phases and elements may have used any of our builds. Put on one zero, their energies agreed within 0.13 meV per atom in nine of ten, but about one magnetic run in fifty ended in another state."}, "notes": ["The values leave out spin–orbit coupling.", "r²SCAN+rVV10 puts Cu's and Ag's filled d levels too high, so such a compound's gap is typically 0.6 to 1.1 eV too narrow, and can close."], "caution": "Some of these results are doubtful; see the notes after them.", "structure": {"cell": {"a": 7.677, "b": 8.329, "c": 10.551, "alpha": 87.17, "beta": 85.87, "gamma": 68.04}, "sites": [["Cu", "2i", 0.2191, 0.0777, 0.2595], ["Sb", "2i", 0.0452, 0.6892, 0.2088], ["C", "2i", 0.1029, 0.6903, 0.6079], ["C", "2i", 0.1677, 0.7461, 0.8059], ["C", "2i", 0.2832, 0.5673, 0.5929], ["C", "2i", 0.3478, 0.6221, 0.7887], ["C", "2i", 0.3852, 0.1614, 0.0285], ["C", "2i", 0.4375, 0.8792, 0.4665], ["C", "2i", 0.515, 0.1302, 0.9264], ["C", "2i", 0.56, 0.8478, 0.5623], ["N", "2i", 0.0441, 0.7798, 0.7152], ["N", "2i", 0.3689, 0.0315, 0.1034], ["N", "2i", 0.3755, 0.0322, 0.4034], ["N", "2i", 0.407, 0.5315, 0.6827], ["H", "2i", 0.0039, 0.7176, 0.534], ["H", "2i", 0.1202, 0.8178, 0.8926], ["H", "2i", 0.2904, 0.292, 0.0497], ["H", "2i", 0.3896, 0.7807, 0.4372], ["H", "2i", 0.3279, 0.4989, 0.5044], ["H", "2i", 0.446, 0.5938, 0.8631], ["H", "2i", 0.5258, 0.2355, 0.8659], ["H", "2i", 0.6098, 0.7243, 0.6129], ["F", "2i", 0.0537, 0.1201, 0.9047], ["F", "2i", 0.0857, 0.4305, 0.8654], ["F", "2i", 0.1588, 0.2107, 0.6715], ["F", "2i", 0.1497, 0.4985, 0.3225], ["F", "2i", 0.1801, 0.8073, 0.2855], ["F", "2i", 0.2546, 0.5917, 0.0917]], "relaxed_in": "r²SCAN+rVV10", "starting_structure": "a measured one from the Crystallography Open Database"}, "values": {"magnetic_order": "none", "kind_of_order_is_decided_in_this_method": true, "net_moment_μB_per_formula_unit": 0.0}, "ground_state": {"method": "r²SCAN+rVV10", "program": "dft", "energy_above_hull_meV_per_atom": 233}, "notes_on_the_results": {"notes": ["The crystal's relaxation moved far from the starting structure.", "Its volume ends 5% smaller than in the measured structure from which it began. The calculation leaves out thermal and zero-point expansion.", "No moments survive from a start with parallel spins."]}}